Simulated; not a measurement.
{"formula": "TiPd2Zn", "space_group": "Pmmn", "property": "plasma frequency and Fermi velocity", "method": {"name": "r²SCAN", "program": "The DFT code and BoltzTraP2 26.3.1", "known_error": "In our tests on 28 metals, its plasma frequencies missed the measured ones by 13% in the median and were mostly too high, most of all in the magnets Fe and FeSn, at 1.7 and 2.6 times the measured."}, "notes": ["BoltzTraP2 interpolated the bands from 300 irreducible k-points. The sums over the Fermi surface are at 300 K, without spin–orbit coupling. The plasma frequency is Drude's, unscreened. All electrons are taken to have one mean free path λ, which isn't calculated. Correlations that make electrons heavier are left out."], "caution": "The crystal's structure or ground state is in some doubt; see the notes after the results.", "values": {"plasma_frequency_eV": 3.66, "rms_fermi_velocity_1e5_m_per_s": 3.68, "resistivity_times_mean_free_path_1e-16_ohm_m2": 14.7, "lowest_plasma_frequency_eV": 3.24, "highest_plasma_frequency_eV": 3.95, "resistivity_times_mean_free_path_along_best_axis_1e-16_ohm_m2": 12.9, "resistivity_times_mean_free_path_along_worst_axis_1e-16_ohm_m2": 17.6}, "structure": {"origin_choice": 2, "cell": {"a": 4.535, "b": 5.577, "c": 4.612}, "sites": [["Ti", "2a", 0.25, 0.25, 0.1752], ["Pd", "4e", 0.25, 0.5005, 0.6892], ["Zn", "2b", 0.25, 0.75, 0.1943]], "relaxed_in": "r²SCAN", "starting_structure": "a calculated one from the Alexandria database"}, "ground_state": {"method": "r²SCAN", "program": "dft", "energy_above_hull_meV_per_atom": 9, "magnetic_order": "none"}, "notes_on_the_results": {"notes": ["The plasma frequency is 3.95 eV along a, 3.74 along c and 3.24 along b, with a root mean square of 3.66. On their own k-mesh, these sums have 0.55 states per eV and atom at the Fermi level.", "The resistivity times λ is 12.9 × 10⁻¹⁶ Ω m² along a, 14.4 along c and 17.6 along b, with a harmonic mean of 14.7.", "The remaining notes are on the crystal's structure and ground state.", "The crystal lies 9 meV per atom above another structure of this formula, one from Alexandria in space group I4/mmm."]}, "run_times": {"this_property": ["r²SCAN single point with band energies (8 atoms, 360 k-points, bands at 112 k-points): 19 s on 4 vCPUs (AMD EPYC).", "r²SCAN single point with band energies, 2 runs (8 atoms, 360 k-points): 8 s (bands at 300 k-points) and 12 s (bands at 320 k-points) on 16 vCPUs (AMD EPYC).", "BoltzTraP2, band interpolation and Boltzmann transport, 2 runs (8 atoms, 5 bands): 4 s (112 irreducible k-points) and 4 s (300 irreducible k-points) on 4 vCPUs (AMD EPYC).", "Together these used 7.1 vCPU-minutes."]}}